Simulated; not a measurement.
{"formula": "BiCu3S4", "space_group": "Pmn2_1", "property": "plasma frequency and Fermi velocity", "method": {"name": "r²SCAN", "program": "The DFT code and BoltzTraP2 26.3.1", "known_error": "In our tests on 28 metals, its plasma frequencies missed the measured ones by 13% in the median and were mostly too high, most of all in the magnets Fe and FeSn, at 1.7 and 2.6 times the measured."}, "notes": ["BoltzTraP2 interpolated the bands from 742 irreducible k-points. The sums over the Fermi surface are at 300 K, without spin–orbit coupling. The plasma frequency is Drude's, unscreened. All electrons are taken to have one mean free path λ, which isn't calculated. Correlations that make electrons heavier are left out."], "values": {"plasma_frequency_eV": 2.14, "rms_fermi_velocity_1e5_m_per_s": 2.13, "resistivity_times_mean_free_path_1e-16_ohm_m2": 25.5, "lowest_plasma_frequency_eV": 1.9, "highest_plasma_frequency_eV": 2.55, "resistivity_times_mean_free_path_along_best_axis_1e-16_ohm_m2": 18.7, "resistivity_times_mean_free_path_along_worst_axis_1e-16_ohm_m2": 31.4}, "structure": {"cell": {"a": 7.644, "b": 6.555, "c": 6.437}, "sites": [["Bi", "2a", 0, 0.1666, 0], ["Cu", "2a", 0, 0.8214, 0.4973], ["Cu", "4b", 0.2491, 0.3328, 0.4927], ["S", "2a", 0, 0.1569, 0.4238], ["S", "2a", 0, 0.7917, 0.8474], ["S", "4b", 0.2228, 0.6477, 0.3432]], "relaxed_in": "r²SCAN", "starting_structure": "a calculated one from the Alexandria database"}, "ground_state": {"method": "r²SCAN", "program": "dft", "energy_above_hull_meV_per_atom": 39, "magnetic_order": "none"}, "notes_on_the_results": {"notes": ["The plasma frequency is 2.55 eV along c, 1.90 along b and 1.90 along a, with a root mean square of 2.14.", "The resistivity times λ is 18.7 × 10⁻¹⁶ Ω m² along c, 31.1 along a and 31.4 along b, with a harmonic mean of 25.5."]}, "run_times": {"this_property": ["r²SCAN single point with band energies, 7 runs (16 atoms, 150 k-points): from 20 s (bands at 54 k-points) to 93 s (bands at 742 k-points) on 16 vCPUs (AMD EPYC), summing to 5.2 min.", "BoltzTraP2, band interpolation and Boltzmann transport, 4 runs (16 atoms, 6 bands): from 2 s (112 irreducible k-points) to 4 s (742 irreducible k-points) on 4 vCPUs (AMD EPYC), summing to 11 s.", "Together these used 84 vCPU-minutes."]}}